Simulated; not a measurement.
{"formula": "La2YMg9", "space_group": "R-3m", "property": "Bader charges", "method": {"name": "r²SCAN, with Bader's analysis of the density", "program": "our DFT code", "known_error": "In our tests on over 100 crystals, our DFT code's and VASP's mean charges of an element differed by 0.01 e in the median, and by about 0.3 e at most, in perchlorates, where our DFT code's match a calculation with all the electrons."}, "notes": ["A Bader charge is not an oxidation state: in a salt it's usually smaller, and in an alloy it also counts how the atoms share the space.", "Our own script averages the atoms' charges, and gives any maximum of the density on a bond between two like atoms of a non-metal or metalloid to those atoms.", "Electrons between the atoms, as in an electride, count as an atom's unless the density has a maximum there."], "caution": "Some of these results are doubtful; see the notes after them.", "values": {"mean_charges_e": {"La": 0.81, "Y": 1.32, "Mg": null}, "mean_basin_volumes_Å3": {"La": 31.4, "Y": 24.8, "Mg": 24.6}, "electrons_outside_the_atoms_per_formula_unit": null}, "structure": {"cell": {"a": 6.099, "c": 29.841}, "sites": [["La", "6c", 0, 0, 0.1439], ["Y", "3a", 0, 0, 0], ["Mg", "3b", 0, 0, 0.5], ["Mg", "6c", 0, 0, 0.334], ["Mg", "18h", 0.1654, 0.8346, 0.2515]], "relaxed_in": "r²SCAN", "starting_structure": "a calculated one from the Alexandria database"}, "ground_state": {"method": "r²SCAN", "program": "our DFT code", "energy_above_hull_meV_per_atom": 59, "magnetic_order": "none"}, "notes_on_the_results": {"notes": ["The density has maxima away from the nuclei, whose 1.18 electrons per formula unit belong to no atom.", "Some are so faint that a small change of the density could remove them. Mg has −0.20 e with them and about −0.33 without, so its charge is not settled.", "The basins leave out 4% of the cell, where the density is under 0.001 electrons per bohr³ or belongs to no atom."]}, "run_times": {"this_property": ["Our DFT code, r²SCAN single point with Bader charges (12 atoms, 256 k-points): 42 s on 4 vCPUs (Intel Xeon)."]}}